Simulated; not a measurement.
{"formula": "Sc5NiRu4", "space_group": "P4/mmm", "property": "Bader charges", "method": {"name": "r²SCAN, with Bader's analysis of the density", "program": "our DFT code", "known_error": "In our tests on over 100 crystals, our DFT code's and VASP's mean charges of an element differed by 0.01 e in the median, and by about 0.3 e at most, in perchlorates, where our DFT code's match a calculation with all the electrons."}, "notes": ["A Bader charge is not an oxidation state: in a salt it's usually smaller, and in an alloy it also counts how the atoms share the space.", "Our own script averages the atoms' charges, and gives any maximum of the density on a bond between two like atoms of a non-metal or metalloid to those atoms.", "Electrons between the atoms, as in an electride, count as an atom's unless the density has a maximum there."], "structure": {"cell": {"a": 3.197, "c": 15.791}, "sites": [["Sc", "1a", 0, 0, 0], ["Sc", "2g", 0, 0, 0.201], ["Sc", "2g", 0, 0, 0.4001], ["Ni", "1d", 0.5, 0.5, 0.5], ["Ru", "2h", 0.5, 0.5, 0.1015], ["Ru", "2h", 0.5, 0.5, 0.3058]], "relaxed_in": "r²SCAN", "starting_structure": "a calculated one from the Open Quantum Materials Database"}, "values": {"mean_charges_e": {"Sc": 1.48, "Ni": -1.26, "Ru": -1.53}, "mean_basin_volumes_Å3": {"Sc": 10.2, "Ni": 19.8, "Ru": 22.7}}, "ground_state": {"method": "r²SCAN", "program": "our DFT code", "energy_above_hull_meV_per_atom": 7, "magnetic_order": "none"}, "run_times": {"this_property": ["Our DFT code, r²SCAN single point with Bader charges (10 atoms, 512 k-points): 29 s on 4 vCPUs (AMD EPYC)."]}}